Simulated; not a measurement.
{"series": "The (221)[1-10] symmetric tilt boundary in rutile crystals", "what_changes": "the crystal", "about": "These values are gathered from the members' own records, and the series may have further members that aren't given here. A pair of members is compared in the methods that have both. The methods disagree on it if two put it in opposite orders, each by more than any stated margin, and it's otherwise too close to tell if one is within that margin. Signs are counted likewise. A percentage is null where the mean size is within the margin. Agreement between methods doesn't show that they're right.", "quantities": [{"quantity": "the boundary's energy, in J/m²", "methods_and_checks": ["DFT at 0 K in the DFT code, on the lowest form that a search with potentials found, but for any that was set aside. r²SCAN relaxed it, and HSE06 and PBEsol are single points, scaled to their own bulk volumes. The boundary has the crystal's own composition. The parted faces keep the boundary's repeat, with no larger reconstruction, and may keep part of the boundary. A larger repeat or a further search may find a weaker cut. Too few measurements could be compared to pass or fail our energies of oxides' boundaries. The mean error of r²SCAN was 0.83 J/m² for 2 loosely measured polycrystals, MgO and Al₂O₃ (45% of their size). Two or three ordered boundaries stood for each."], "members": [{"member": "SnO2", "r²SCAN": 1.679, "HSE06": 1.7, "PBEsol": 1.47}, {"member": "TiO2", "note": "In our r²SCAN runs a stack of (101) twins, which is the α-PbO₂ structure, lies below rutile, so a boundary can gain by growing it. The grains are distorted even in their middles (an atom's neighbours lie up to 0.14 Å from their places), so the two boundaries interact. ", "r²SCAN": 1.045, "HSE06": 0.911, "PBEsol": 0.936}], "agreement": {"margin": 0.02, "all methods": {"on_each_member's_sign": {"agree": 2, "disagree": 0}, "on_each_pair's_order": {"agree": 1, "disagree": 0}}, "HSE06 against r²SCAN": {"on_each_member's_sign": {"agree": 2, "disagree": 0}, "on_each_pair's_order": {"agree": 1, "disagree": 0}, "mean_difference": -0.0565, "mean_absolute_difference_as_percent_of_the_mean_size": 5.7, "mean_absolute_difference_in_changes_between_members_as_percent_of_their_mean_size": 24.4}, "PBEsol against r²SCAN": {"on_each_member's_sign": {"agree": 2, "disagree": 0}, "on_each_pair's_order": {"agree": 1, "disagree": 0}, "mean_difference": -0.159, "mean_absolute_difference_as_percent_of_the_mean_size": 11.7, "mean_absolute_difference_in_changes_between_members_as_percent_of_their_mean_size": 15.8}}}, {"quantity": "the work of separation, in J/m²", "methods_and_checks": ["DFT at 0 K in the DFT code, on the lowest form that a search with potentials found, but for any that was set aside. r²SCAN relaxed it, and HSE06 and PBEsol are single points, scaled to their own bulk volumes. The boundary has the crystal's own composition. The parted faces keep the boundary's repeat, with no larger reconstruction, and may keep part of the boundary. A larger repeat or a further search may find a weaker cut. Too few measurements could be compared to pass or fail our energies of oxides' boundaries. The mean error of r²SCAN was 0.83 J/m² for 2 loosely measured polycrystals, MgO and Al₂O₃ (45% of their size). Two or three ordered boundaries stood for each."], "members": [{"member": "SnO2", "r²SCAN": 2.03, "HSE06": 1.71, "PBEsol": 1.85}, {"member": "TiO2", "note": "In our r²SCAN runs a stack of (101) twins, which is the α-PbO₂ structure, lies below rutile, so a boundary can gain by growing it. The grains are distorted even in their middles (an atom's neighbours lie up to 0.14 Å from their places), so the two boundaries interact. ", "r²SCAN": 1.33, "HSE06": 1.11, "PBEsol": 1.19}], "agreement": {"margin": 0.04, "all methods": {"on_each_member's_sign": {"agree": 2, "disagree": 0}, "on_each_pair's_order": {"agree": 1, "disagree": 0}}, "HSE06 against r²SCAN": {"on_each_member's_sign": {"agree": 2, "disagree": 0}, "on_each_pair's_order": {"agree": 1, "disagree": 0}, "mean_difference": -0.27, "mean_absolute_difference_as_percent_of_the_mean_size": 16.1, "mean_absolute_difference_in_changes_between_members_as_percent_of_their_mean_size": 14.3}, "PBEsol against r²SCAN": {"on_each_member's_sign": {"agree": 2, "disagree": 0}, "on_each_pair's_order": {"agree": 1, "disagree": 0}, "mean_difference": -0.16, "mean_absolute_difference_as_percent_of_the_mean_size": 9.5, "mean_absolute_difference_in_changes_between_members_as_percent_of_their_mean_size": 5.7}}}, {"quantity": "the excess volume, in Å³/Å²", "methods_and_checks": ["DFT at 0 K in the DFT code, on the lowest form that a search with potentials found, but for any that was set aside. r²SCAN relaxed it, and HSE06 and PBEsol are single points, scaled to their own bulk volumes. The boundary has the crystal's own composition. The parted faces keep the boundary's repeat, with no larger reconstruction, and may keep part of the boundary. A larger repeat or a further search may find a weaker cut. Too few measurements could be compared to pass or fail our energies of oxides' boundaries. The mean error of r²SCAN was 0.83 J/m² for 2 loosely measured polycrystals, MgO and Al₂O₃ (45% of their size). Two or three ordered boundaries stood for each."], "members": [{"member": "SnO2", "r²SCAN": 0.07}, {"member": "TiO2", "note": "In our r²SCAN runs a stack of (101) twins, which is the α-PbO₂ structure, lies below rutile, so a boundary can gain by growing it. The grains are distorted even in their middles (an atom's neighbours lie up to 0.14 Å from their places), so the two boundaries interact. ", "r²SCAN": 1.0}]}]}